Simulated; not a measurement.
{"formula": "Ca2Ni4Ge3As", "space_group": "P4mm", "property": "orbital make-up of the electronic states", "method": {"name": "r²SCAN, with Löwdin's projections of the states", "program": "our DFT code", "known_error": "In our tests on 61 crystals, our DFT code and VASP agreed within 0.05 eV on a centre and 1 point on a share nine times in ten, but another choice of orbitals often changes a share by 10 to 60% of itself, and typically moves a centre by 0.1 eV, or by 0.3 for an early metal's d and 0.7 for a metal's p."}, "notes": ["Our DFT code projects the states on free atoms' orbitals, made orthogonal by Löwdin's method, and our own script averages over energy, so counts and shares are approximate.", "A shell's centre is the mean energy of the middle 80% of its filled states, over all its element's atoms, and its marks are the means around their 10% and 90% points. Its count includes its share of the bonds, so a formally empty shell has one too.", "Energies are from the Fermi level, and states are counted down to −12 eV, or −17 for Ge 4s, Ge 4p, As 4s and As 4p. A shell may have gaps between its marks, so its centre is a mean and needn't be a level. Weight in a distant band can pull a mark far out, and the centre too.", "Densities of states are of both spins, and are converged to about 5%, except beside narrow peaks and in dips. Those at the Fermi level are averaged over about 0.1 eV, so beside a steep edge they take in its tail.", "The rest of the states lies in shells that aren't named, such as most elements' outer s, or in no orbital, as between the atoms. Most metals' empty p shells aren't projected on, so their neighbours' counts and shares take in part of that weight.", "The empty d shell of Ca is projected on for the shares, and not for the counts.", "The d shell of Ca is wide enough to take in part of the neighbours' states, so its weight at the Fermi level can be too high."], "values": {"filled_shells": {"Ni 3d": {"electrons_per_atom": 8.9, "centre_eV": -2.08, "lower_mark_eV": -3.6, "upper_mark_eV": -0.8}, "Ge 4s": {"electrons_per_atom": 1.5, "centre_eV": -9.14, "lower_mark_eV": -10.8, "upper_mark_eV": -4.4}, "Ge 4p": {"electrons_per_atom": 3.3, "centre_eV": -3.41, "lower_mark_eV": -6.1, "upper_mark_eV": -0.8}, "As 4s": {"electrons_per_atom": 1.7, "centre_eV": -11.98, "lower_mark_eV": -12.8, "upper_mark_eV": -6.5}, "As 4p": {"electrons_per_atom": 4.1, "centre_eV": -4.2, "lower_mark_eV": -6.1, "upper_mark_eV": -1.2}}, "states_at_the_fermi_level_per_eV_per_atom": 0.59, "mean_states_per_eV_per_atom_in_ranges_from_the_fermi_level": {"−1.5 to 0 eV": 0.7, "−0.3 to 0 eV": 0.67, "0 to 0.3 eV": 0.51, "0 to 1.5 eV": 0.36}, "shares_at_the_fermi_level_percent": {"Ni 3d": 52, "Ge 4p": 20, "Ca 3d": 12, "As 4p": 7, "Ge 4s": 2, "As 4s": 1, "the rest": 6}, "states_at_the_fermi_level_per_eV_per_atom_of_its_element": {"Ca 3d": 0.35, "Ni 3d": 0.75, "Ge 4s": 0.045, "Ge 4p": 0.4, "As 4s": 0.036, "As 4p": 0.4}}, "structure": {"cell": {"a": 4.052, "c": 9.949}, "sites": [["Ca", "1a", 0, 0, 0], ["Ca", "1b", 0.5, 0.5, 0.4983], ["Ni", "2c", 0.5, 0, 0.2482], ["Ni", "2c", 0.5, 0, 0.7494], ["Ge", "1a", 0, 0, 0.3683], ["Ge", "1a", 0, 0, 0.6312], ["Ge", "1b", 0.5, 0.5, 0.8649], ["As", "1b", 0.5, 0.5, 0.1295]], "relaxed_in": "r²SCAN", "starting_structure": "a calculated one, made by putting other elements into a structure from the Materials Project or the Crystallography Open Database and relaxing it with the learned potential PET-OMat"}, "ground_state": {"method": "r²SCAN", "program": "our DFT code", "energy_above_hull_meV_per_atom": 13, "magnetic_order": "none"}, "notes_on_the_results": {"notes": ["Within 1.5 eV of the Fermi level the density of states, per eV and atom and averaged over about 0.1 eV, is highest (1.36) at the lower end of that range. Within 1.5 eV of the Fermi level it is lowest (0.24) at the upper end of that range."]}, "run_times": {"this_property": ["Our DFT code, r²SCAN single point with density of states, 2 runs (10 atoms, 324 k-points, 1,792-point k-mesh for the density of states): 36 to 39 s each on 16 vCPUs (AMD EPYC).", "Of these, the runs added for the analysis of the shells (methods run: r²SCAN) used 9.6 vCPU-minutes.", "Of these, the runs added for the analysis of the Fermi level (methods run: r²SCAN) used 10 vCPU-minutes.", "A calculation may also rest on runs that weren't added for it."]}}